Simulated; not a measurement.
{"formula": "AgAu4Zn2Al", "space_group": "R-3m", "property": "optical response and colour of a metal", "method": {"name": "r²SCAN", "program": "dft", "known_error": "In our tests on 21 metals, its reflectance near 633 nm missed the measured one by 4 percentage points in the median, but by 19 to 28 in copper, TiN and AuAl₂, and in an earlier test by 38 in VN."}, "notes": ["The spectrum is that of independent particles, without local fields or spin–orbit coupling. The free electrons' damping isn't calculated, but taken as 0.1 eV. The transitions between bands are smeared by 0.1 eV, and their lifetimes, which would smooth peaks and dips, are left out.", "A reflectance is a flat surface's at normal incidence, and the colour is that of its mirror reflection in daylight. They and ε are means over polarisations. The film is free-standing and has that mean ε, and the sunlight is AM1.5G. The sphere is far smaller than the wavelength, and a value for a range is a mean over photon energy. The dip is the lowest clear local minimum from 390 to 750 nm, and its place is only rough.", "r²SCAN puts the filled d bands of Au too high, so any transitions from them begin too low, in a true metal by some tenths of an eV.", "The lowest plasmon is taken as the first energy at which ε₁ rises through zero with an ε₂ under 2, or under 5 if that zero is sharp."], "values": {"unscreened_plasma_energy_of_free_electrons_eV": 8.5, "least_unscreened_plasma_energy_over_polarisations_eV": 7.88, "polarisation_of_plasmon_and_onset": "across c", "lowest_plasmon_eV": null, "interband_onset_eV": null, "reflectance_percent": {"450 nm": 75, "550 nm": 71, "633 nm": 72, "650 nm": 73}, "permittivity_at_633_nm": {"ε1": -15, "ε2": 17}, "dip_in_reflectance": {"wavelength_nm": 510, "reflectance_percent": 70}, "interband_ε2": {"0.5 eV": 34, "0.75 eV": 31, "1 eV": 21, "1.25 eV": 14, "1.5 eV": 13, "2 eV": 15, "3 eV": 6.1, "5 eV": 3.6}, "plasmonic_quality_−ε1/ε2_at_633_nm": 0.94, "colour_CIELAB": {"L*": 87, "a*": 3, "b*": -3, "C*": 4}, "sunlight_absorbed_by_an_opaque_piece_percent": 20, "daylight_through_a_10_nm_film_percent": 24, "width_of_hyperbolic_range_eV": 0.0, "absorption_of_a_small_sphere_in_water_um2_per_um3": {"400 to 700 nm": 14, "700 to 1350 nm": 2.6}, "mean_interband_ε2_from_800_to_2500_nm": 21}, "structure": {"cell": {"a": 4.497, "c": 22.266}, "sites": [["Ag", "3a", 0, 0, 0], ["Au", "6c", 0, 0, 0.1322], ["Au", "6c", 0, 0, 0.3839], ["Zn", "6c", 0, 0, 0.2577], ["Al", "3b", 0, 0, 0.5]], "relaxed_in": "r²SCAN", "starting_structure": "a calculated one from the Alexandria database"}, "ground_state": {"method": "r²SCAN", "program": "dft", "energy_above_hull_meV_per_atom": 22, "magnetic_order": "none"}, "notes_on_the_results": {"notes": ["The free electrons' plasma energy is 8.50 eV (8.8 across c and 7.9 along c). The plasmon is given for light polarised across c, where the crystal conducts best. That polarisation's ε₁ first rises through zero at 5.98 eV, but with an ε₂ of 3.4 that is too damped to count as a plasmon. With such a loss a zero counts only if its width is under a fifth of its energy, and this one's width is 5.62 eV. That polarisation has no plasmon up to 22 eV.", "For light polarised across c, the ε₂ of the transitions between bands is already over 1 at 0.3 eV, the lowest energy that is looked at, so no onset is given.", "At 633 nm, depending on the polarisation, it reflects 74% across c and 70% along c, a contrast of 4 points.", "Between 0.5 and 5 eV, a small sphere of it in water absorbs with its most prominent peak at 4.78 eV, where its cross-section for each volume is 109 μm² per μm³ and ε is −1.7 + 3.8i. The sphere's plasmon needs ε₁ near −3.5 and a small ε₂.", "From 5.99 eV to 6.14 eV, ε₁ is negative for one polarisation and positive for another. But to count as hyperbolic it has to be larger in size than ε₂ in both, and no such range is 0.05 eV wide. Within that stretch it comes nearest at 6.08 eV, where ε is 0.12 + 3.4i across c and −0.12 + 3.5i along c."]}, "run_times": {"this_property": ["r²SCAN single point with independent-particle optics (8 atoms, 500 k-points, 103 bands, k·p interpolation between the k-points): 65 s on 4 vCPUs (AMD EPYC)."]}}